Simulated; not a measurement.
{"formula": "Nb3FeRu2", "space_group": "Cmmm", "property": "orbital make-up of the electronic states", "method": {"name": "r²SCAN, with Löwdin's projections of the states", "program": "our DFT code", "known_error": "In our tests on 61 crystals, our DFT code and VASP agreed within 0.05 eV on a centre and 1 point on a share nine times in ten, but another choice of orbitals often changes a share by 10 to 60% of itself, and typically moves a centre by 0.1 eV, or by 0.3 for an early metal's d and 0.7 for a metal's p."}, "notes": ["Our DFT code projects the states on free atoms' orbitals, made orthogonal by Löwdin's method, and our own script averages over energy, so counts and shares are approximate.", "A shell's centre is the mean energy of the middle 80% of its filled states, over all its element's atoms, and its marks are the means around their 10% and 90% points. Its count includes its share of the bonds, so a formally empty shell has one too.", "Energies are from the Fermi level, and states are counted down to −12 eV, or −17 for Nb 4d. A shell may have gaps between its marks, so its centre is a mean and needn't be a level. Weight in a distant band can pull a mark far out, and the centre too.", "Densities of states are of both spins, and are converged to about 5%, except beside narrow peaks and in dips. Those at the Fermi level are averaged over about 0.1 eV, so beside a steep edge they take in its tail.", "The rest of the states lies in shells that aren't named, such as most elements' outer s, or in no orbital, as between the atoms. Most metals' empty p shells aren't projected on, so their neighbours' counts and shares take in part of that weight.", "The remaining notes are on the crystal's structure and ground state.", "r²SCAN puts the magnetic metals Cr, Fe and Co too low in energy beside many of their compounds, so one that has been made can seem unstable, most of all where that element is among its competing phases.", "r²SCAN can give a metal moments that are too large, or that the real one lacks, and can choose the wrong order."], "caution": "The crystal's structure or ground state is in some doubt; see the notes after the results.", "values": {"filled_shells": {"Nb 4d": {"electrons_per_atom": 4.1, "centre_eV": -3.05, "lower_mark_eV": -5.1, "upper_mark_eV": -0.7}, "Fe 3d": {"electrons_per_atom": 6.7, "centre_eV": -2.44, "lower_mark_eV": -4.3, "upper_mark_eV": -0.9}, "Ru 4d": {"electrons_per_atom": 7.2, "centre_eV": -3.42, "lower_mark_eV": -5.0, "upper_mark_eV": -1.6}}, "states_at_the_fermi_level_per_eV_per_atom": 0.55, "mean_states_per_eV_per_atom_in_ranges_from_the_fermi_level": {"−1.5 to 0 eV": 0.72, "−0.3 to 0 eV": 0.5, "0 to 0.3 eV": 0.8, "0 to 1.5 eV": 1.31}, "shares_at_the_fermi_level_percent": {"Nb 4d": 55, "Ru 4d": 26, "Fe 3d": 9, "the rest": 11}, "states_at_the_fermi_level_per_eV_per_atom_of_its_element": {"Nb 4d": 0.6, "Fe 3d": 0.29, "Ru 4d": 0.42}}, "structure": {"cell": {"a": 4.411, "b": 13.293, "c": 6.327}, "sites": [["Nb", "4k", 0, 0, 0.2468], ["Nb", "8n", 0, 0.3299, 0.2409], ["Fe", "4i", 0, 0.1634, 0], ["Ru", "2b", 0.5, 0, 0], ["Ru", "2c", 0.5, 0, 0.5], ["Ru", "4j", 0, 0.1651, 0.5]], "relaxed_in": "r²SCAN", "starting_structure": "a calculated one from the Alexandria database"}, "ground_state": {"method": "r²SCAN", "program": "our DFT code", "energy_above_hull_meV_per_atom": 55, "magnetic_order": "antiferromagnetic", "kind_of_order_is_decided_in_this_method": false}, "notes_on_the_results": {"notes": ["Within 1.5 eV of the Fermi level the density of states, per eV and atom and averaged over about 0.1 eV, is highest (1.63) at +0.85 eV. Within 1.5 eV of the Fermi level it is lowest (0.49) at −0.10 eV.", "The remaining notes are on the crystal's structure and ground state.", "The magnetic order is undecided, since the lowest states are too close to rank with confidence."]}, "run_times": {"this_property": ["Our DFT code, r²SCAN single point with density of states (24 atoms, 150 k-points, 10×10×10 k-mesh for the density of states, spin-polarised): 6.2 min on 16 vCPUs (Intel Xeon)."]}}